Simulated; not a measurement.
{"formula": "SrZn2Sb2", "space_group": "P-3m1", "property": "point defect", "of": {"defect": "Sb vacancy"}, "method": {"name": "r²SCAN+rVV10 supercell at one k-point, searched from several starting structures in PBEsol, corrected for its size, and set against HSE06's band edges", "program": "VASP 6.6.1, with our DFT code for the band edges and the permittivity, and pydefect 0.10.1 for the correction", "known_error": "Seven anion vacancies' levels were 0.6 eV from measured ones on average; formation energies were 0.5 eV off for Schottky and Frenkel pairs, nearly all in halides, and a like calculation of neutral oxygen vacancies was 0.8 eV off; those tests had no host whose gap r²SCAN closes."}, "notes": ["Charges from +3 to +1 were calculated, in a supercell of 50 atoms whose images lie 10.9 Å apart. There, at one mean-value k-point, away from Γ, VASP relaxed six defect structures with PBEsol, and then, with r²SCAN+rVV10, the best at each charge that the defect held. A relaxation stops, often at its first step in the second functional, once it is predicted to gain under 4 meV more in the first or 8 meV in the second, and that gain is counted. One that runs out of steps may have up to 50 meV left. The size correction (after Kumagai and Oba) uses a static permittivity of 18 to 21 by axis, from our DFT code's perturbation theory with r²SCAN. That functional gives this crystal next to no gap, so the permittivity is a rough one, from a coarse k-mesh that avoids the points of high symmetry."], "caution": "Some of these results are doubtful; see the notes after them.", "values": {"host_band_gap_eV": 0.38, "stable_charges": [1, 0], "further_charges_may_be_stable": true, "transition_levels": [{"charges": "+1/0", "above_valence_band_eV": 0.37, "below_conduction_band_eV": 0.01, "kind": "shallow donor"}], "formation_energy_with_fermi_level_at_valence_band_top_eV": {"+1": 1.89, "0": 2.26}, "formation_energy_with_fermi_level_in_mid_gap_eV": 2.08, "growth_for_these_energies": {"favours_the_defect": "most", "chemical_potentials_from_elements_at_0_K_eV": {"Sb": -0.33}, "in_equilibrium_with": ["solid Sr₄Zn₅₁ from the Materials Project", "solid Sr₂ZnSb₂ (structure by analogy)"]}, "opposite_growth": {"chemical_potentials_from_elements_at_0_K_eV": {"Sb": 0.0}, "in_equilibrium_with": ["elemental Sb"], "adds_to_formation_energy_eV": 0.33}}, "structure": {"cell": {"a": 4.486, "c": 7.684}, "sites": [["Sr", "1a", 0, 0, 0], ["Zn", "2d", "1/3", "2/3", 0.3669], ["Sb", "2d", "1/3", "2/3", 0.729]], "relaxed_in": "r²SCAN+rVV10", "starting_structure": "a measured one from the Crystallography Open Database"}, "ground_state": {"method": "r²SCAN+rVV10", "program": "our DFT code", "energy_above_hull_meV_per_atom": 0, "magnetic_order": "none"}, "notes_on_the_results": {"notes": ["Aligned by the mean electrostatic potential, HSE06's valence-band top lies 0.15 eV below r²SCAN+rVV10's, and its conduction-band bottom 0.25 eV above r²SCAN+rVV10's, whose bands overlap by 0.02 eV with the supercell's settings. Since its bands meet or nearly do, r²SCAN+rVV10's edges needn't be the same states as HSE06's, so whatever rests on them is rough. Spin–orbit coupling is left out, and may narrow that gap by up to a few tenths of an eV. Unless it is said below, a deep level stays put while those edges move, so its depth changes by that edge's shift.", "The level (+1/0) is shallow: no supercell had that charge, and a hydrogen-like model with a calculated band mass of 0.13 free-electron masses binds it by under 0.01 eV.", "At a charge of +1, one Zn atom nearby moves 1.0 Å towards the site, and then has 3 Zn at 2.62 to 2.73 Å and 3 Sb at 2.94 Å.", "No run was made at a charge of 0, so a deeper state there isn't ruled out. No run was made at a negative charge, since the search stops where PBEsol shows no level of the defect's own for more electrons, so such a state isn't ruled out.", "With so narrow a gap in r²SCAN the bands are far from parabolic, so the band mass is rough, and so is a shallow level's depth. Only the nearest neighbours are listed, so longer bonds may be left out.", "The remaining notes are on the crystal's structure and ground state.", "Learned potentials relaxed some other structures of this formula and put them higher, and DFT didn't calculate them, so one may still be lower.", "The ground state's bands, in r²SCAN+rVV10, touch or overlap only slightly, and that functional can close a real gap."]}, "run_times": {"this_property": ["Our DFT code, r²SCAN single point, 2 runs (5 atoms): 6 s (75 k-points) and 9 s (847 k-points) on 4 vCPUs (AMD EPYC).", "Our DFT code, r²SCAN single point with band energies, 2 runs (5 atoms, 375 k-points): 7 s (bands at 9 k-points) and 15 s (bands at 203 k-points) on 4 vCPUs (AMD EPYC).", "Our DFT code, r²SCAN single point with band energies (5 atoms, 375 k-points, bands at 679 k-points): 8 s on 16 vCPUs (AMD EPYC).", "Our DFT code, HSE06 single point with band energies, 4 runs (5 atoms, 144 k-points): from 32 s (bands at 1 k-point) to 52 s (bands at 4 k-points) on 16 vCPUs (AMD EPYC), summing to 3.0 min.", "Our DFT code, r²SCAN single point with band energies (5 atoms, 196 k-points, bands at 4 k-points): 6 s on 4 vCPUs (AMD EPYC).", "Our DFT code, r²SCAN DFPT permittivity and Born charges with their ground state (5 atoms, 75 k-points): 2.4 min on 4 vCPUs (AMD EPYC).", "Our DFT code, r²SCAN DFPT Γ-point phonons with their ground state (5 atoms, 75 k-points): 4.7 min on 4 vCPUs (AMD EPYC).", "pydefect, finite-size charge corrections, 7 runs: 2 to 4 s each on 4 vCPUs (AMD EPYC), summing to 22 s.", "Its runs, timed or not, include those on the perfect crystal, and any on an element, but not those behind its hull of competing phases."]}}